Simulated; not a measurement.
{"formula": "Sc4C2TeS", "space_group": "P-6m2", "property": "Bader charges", "method": {"name": "r²SCAN, with Bader's analysis of the density", "program": "our DFT code", "known_error": "In our tests on over 100 crystals, our DFT code's and VASP's mean charges of an element differed by 0.01 e in the median, and by about 0.3 e at most, in perchlorates, where our DFT code's match a calculation with all the electrons."}, "notes": ["Sites are numbered by element in the order of the structure's list, and are given only where an element's atoms differ by 0.05 e or more.", "A Bader charge is not an oxidation state: in a salt it's usually smaller, and in an alloy it also counts how the atoms share the space.", "Our own script averages the atoms' charges, and gives any maximum of the density on a bond between two like atoms of a non-metal or metalloid to those atoms.", "Electrons between the atoms, as in an electride, count as an atom's unless the density has a maximum there.", "The values leave out spin–orbit coupling."], "structure": {"cell": {"a": 3.501, "c": 12.613}, "sites": [["Sc", "2g", 0, 0, 0.3626], ["Sc", "2h", "1/3", "2/3", 0.1727], ["C", "2i", "2/3", "1/3", 0.2642], ["Te", "1a", 0, 0, 0], ["S", "1d", "1/3", "2/3", 0.5]], "relaxed_in": "r²SCAN", "starting_structure": "a calculated one from the Open Quantum Materials Database"}, "values": {"mean_charges_e": {"Sc": 1.73, "C": -2.2, "Te": -1.09, "S": -1.41}, "charges_of_unlike_sites_e": {"Sc1": 1.77, "Sc2": 1.69}, "mean_basin_volumes_Å3": {"Sc": 10.2, "C": 18.9, "Te": 31.2, "S": 24.1}}, "ground_state": {"method": "r²SCAN", "program": "our DFT code", "energy_above_hull_meV_per_atom": 7, "magnetic_order": "none"}, "run_times": {"this_property": ["Our DFT code, r²SCAN single point with Bader charges (8 atoms, 784 k-points): 19 s on 4 vCPUs (AMD EPYC)."]}}